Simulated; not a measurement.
{"property": "core-level binding energies and their shifts (XPS)", "surface": "bare TiN(100)", "species": "SiCl2 (silicon dichloride), adsorbed whole. Its Si is bonded to 1 N and 1 Ti of the surface; 2 of its Cl are each bonded to 1 Ti of the surface.", "structure_from": "r²SCAN+rVV10 in our DFT code relaxed it, after a search with a learned potential. It's the lowest structure found in which the adsorbate stays whole, and its reactions, which may lead lower, weren't searched for. In that functional it lies at -2.63 eV from the clean slab and the free adsorbate.", "series": ["Core levels after adsorption of SiCl2 on the metals, nitrides and oxides that meet in selective deposition, changing the surface"], "slab": "The slab was cut from the bulk crystal, with 4 atomic layers. The lowest 2 are held at the bulk's places. Here its cell has 52 Ti, 52 N, Si and 2 Cl in all, on 1.16 nm², which makes 0.86 of the added species per nm².", "definition": "A binding energy is the energy that takes one electron out of that atom's core shell, with the other electrons relaxed and the nuclei held, as in the main line of an X-ray photoelectron spectrum (XPS). It counts from the Fermi level. For a shift from a gas, the clean face's work function is added. A shift is this line less the other, so that a positive one is a higher binding energy. Its initial-state part is the change in the depth of the shell's Kohn–Sham level without a hole, and its final-state part is the rest, which is negative where the hole is better screened. Satellites, multiplets and vibrations are left out.", "method": "Plane-wave PAW DFT in VASP 6.6.1, in r²SCAN, RPBE and PBEsol, all on that one structure, with a cutoff of 450 eV, real-space projectors, Gaussian smearing of 0.15 eV, a Γ-centred 3×3 mesh, and the Coulomb kernel cut off across the vacuum. The PAW files are Ti_sv, N_GW, Si_GW and Cl_GW. Each energy is the difference of two self-consistent total energies, with and without the hole (ΔSCF). The hole is spherical and has no spin, and the rest of the core is frozen. The runs have no spin. The electron goes to the Fermi level. Our own classical correction, for a charge and its mirror image with the calculated dipole, takes out the repulsion of the hole's periodic images. Charges are Bader's, from critic2, and count the hole's own. They're only a rough guide to a shift, since a hole makes its atom's basin swell, and the border between two atoms of one element moves easily. So a species' gain of Bader electrons overstates what the hole draws from the slab, most of all where its atom is bonded to the surface. A bond here is a distance within about 0.4 Å of the sum of two covalent radii.", "scale": "The calculation gives only differences, so each functional is made to match one measured line of each element, which no shift depends on: Si 2p3/2 at 107.1 eV in SiH4 gas (our estimate from the 107.3 eV that Ozaki et al., 2016 give for Si 2p, which we take for the doublet's centre); Cl 2p3/2 at 207.39 eV in HCl gas (as given by Beach, 1985); Ti 2p3/2 at 453.8 eV from the Fermi level in titanium (as given by the X-Ray Data Booklet); N 1s at 405.52 eV in NH3 gas (as given by Jana and Herbert, 2023).", "known_errors": "Our lab check was on faces of metals, clean and with atoms or small molecules. r²SCAN missed 19 measured shifts of the substrate's own top atoms by 0.07 eV on average, or 20% of their mean size (RPBE by 0.06 eV and PBEsol by 0.06 eV), and by 0.1 at most, and had the right sign in 15 of the 15 of 0.2 eV or more. It missed 34 binding energies by 0.20 eV on average, or 0.05% (RPBE by 0.26 eV and PBEsol by 0.27 eV), and by 0.7 at most. In a change of those from one species or surface to another it missed by 0.29 eV, or 23% of the changes' mean size. That met our own marks. It had no case like this one, with such a species on this sort of substrate, so these values' errors may be larger. The scale of Ti is set in a metallic crystal, and carries over to other materials less well. On such scales r²SCAN's binding energies of gases were off from measurements by -0.1 to +0.1 eV for Sn, -1.2 to -0.3 eV for Ti, -1.1 to -0.3 eV for Cr, +0.3 to +0.4 eV for Fe and +0.2 to +0.9 eV for Co (at most 0.3%), and no other element was tested. A distance between such a line and another element's has that error too, and shifts between like compounds should be surer. On the molecules by which we chose the PAW files, r²SCAN's shifts differed on average from those of all-electron PySCF, whose whole core relaxes, by 0.18 eV for Si (7%; 6 molecules; 0.11 eV in the final-state part alone), 0.09 eV for Cl (3%; 7 molecules; 0.03 eV in the final-state part alone), 0.09 eV for Ti (3%; 3 molecules; 0.10 eV in the final-state part alone) and 0.04 eV for N (1%; 8 molecules; 0.02 eV in the final-state part alone). In tests on Al, Cu or Ru, a line moved by 0.02 eV on average and 0.07 at most with the holes twice as far apart, at the same coverage (6 holes, in PBEsol); by 0.01 eV on average and 0.02 at most with a finer k-mesh (6 holes, in PBEsol); by 0.04 eV on average and 0.14 at most with a cutoff of 600 eV and exact projectors (6 holes, in r²SCAN). At the top of a tall species the holes' distance moved one by 0.11 eV. No thicker slab of a metal was tested. No shift of a surface species from a free molecule was checked against measurements, and such a one also has the error of the face's vacuum level. The lines are for this coverage, and include the field of the species in the other cells. In three PBEsol tests outside metals, a quarter of the coverage moved a line by 0.14 to 0.37 eV, or 14 to 27% of the species' change to the vacuum level. A line also depends on its structure: bonds 0.02 Å shorter moved one molecule's Hf 4f by 0.22 eV.", "substrate": {"about": "Its own lines are of a hole in a supercell of 128 atoms of the bulk crystal, at the slab's calculated lattice. The scales' crystals have lattices of their own, so even a pure metal's line can differ a little from the one that sets its scale.", "binding_energy_eV": {"Ti 2p3/2": {"r²SCAN": 454.73, "RPBE": 454.75, "PBEsol": 454.76}, "N 1s": {"r²SCAN": 397.22, "RPBE": 397.22, "PBEsol": 397.43}}, "clean_face's_work_function_eV": {"r²SCAN": 2.71, "RPBE": 2.63, "PBEsol": 2.91}, "work_function_with_the_species_in_r²SCAN_eV": 3.42}, "lines": [{"line": "Si 2p3/2", "atom": "Si1", "which_is": "Si in SiCl2, bonded to 2 Cl, and to N and Ti of the surface", "atoms_like_it_with_itself": 1, "bond_lengths_ang": {"Cl": [2.17, 2.17], "surface N": [1.8], "surface Ti": [2.48]}, "height_over_the_clean_face's_outermost_heavy_atom_ang": 1.8, "binding_energy_eV": {"r²SCAN": 101.18, "RPBE": 101.07, "PBEsol": 101.15}, "shifts": [{"from": "free SiCl2's Si bonded to 2 Cl", "eV": {"r²SCAN": -5.34, "RPBE": -5.37, "PBEsol": -5.17}, "initial-state_part_in_r²SCAN_eV": -1.8, "final-state_part_in_r²SCAN_eV": -3.54}], "in_r²SCAN": {"bader_charge_without_and_with_the_hole_e": [1.59, 1.11], "species'_gain_of_bader_electrons_with_the_hole": 1.06, "correction_for_the_hole's_images_already_included_eV": 0.0}}, {"line": "Cl 2p3/2", "atom": "Cl2", "which_is": "Cl in SiCl2, bonded to Si, and to Ti of the surface", "atoms_like_it_with_itself": 2, "bond_lengths_ang": {"Si": [2.17], "surface Ti": [2.78]}, "height_over_the_clean_face's_outermost_heavy_atom_ang": 2.6, "binding_energy_eV": {"r²SCAN": 200.01, "RPBE": 199.88, "PBEsol": 199.87}, "shifts": [{"from": "free SiCl2's Cl bonded to Si", "eV": {"r²SCAN": -3.42, "RPBE": -3.55, "PBEsol": -3.37}, "initial-state_part_in_r²SCAN_eV": -0.95, "final-state_part_in_r²SCAN_eV": -2.47}], "in_r²SCAN": {"bader_charge_without_and_with_the_hole_e": [-0.78, -0.11], "species'_gain_of_bader_electrons_with_the_hole": 0.56, "correction_for_the_hole's_images_already_included_eV": -0.03}}, {"line": "Ti 2p3/2", "atom": "Ti3", "which_is": "surface Ti bonded to 5 N, and to Cl of the species", "atoms_like_it_with_itself": 2, "bond_lengths_ang": {"N": [2.03, 2.04, 2.1, 2.17, 2.23], "species Cl": [2.78]}, "height_over_the_clean_face's_outermost_heavy_atom_ang": -0.1, "binding_energy_eV": {"r²SCAN": 454.75, "RPBE": 454.76, "PBEsol": 454.76}, "shifts": [{"from": "the substrate's own line", "eV": {"r²SCAN": 0.02, "RPBE": 0.0, "PBEsol": 0.0}, "initial-state_part_in_r²SCAN_eV": 0.12, "final-state_part_in_r²SCAN_eV": -0.1}], "in_r²SCAN": {"bader_charge_without_and_with_the_hole_e": [1.81, 1.44], "correction_for_the_hole's_images_already_included_eV": 0.0}}, {"line": "N 1s", "atom": "N4", "which_is": "surface N bonded to 5 Ti, and to Si of the species", "atoms_like_it_with_itself": 1, "bond_lengths_ang": {"Ti": [2.19, 2.23, 2.23, 2.23, 2.31], "species Si": [1.8]}, "height_over_the_clean_face's_outermost_heavy_atom_ang": 0.1, "binding_energy_eV": {"r²SCAN": 397.4, "RPBE": 397.36, "PBEsol": 397.56}, "shifts": [{"from": "the substrate's own line", "eV": {"r²SCAN": 0.18, "RPBE": 0.14, "PBEsol": 0.13}, "initial-state_part_in_r²SCAN_eV": 0.01, "final-state_part_in_r²SCAN_eV": 0.17}], "in_r²SCAN": {"bader_charge_without_and_with_the_hole_e": [-2.03, -1.63], "correction_for_the_hole's_images_already_included_eV": 0.0}}, {"line": "Ti 2p3/2", "atom": "Ti5", "which_is": "surface Ti bonded to 5 N, and to Si of the species", "atoms_like_it_with_itself": 1, "bond_lengths_ang": {"N": [1.99, 2.05, 2.13, 2.14, 2.31], "species Si": [2.48]}, "height_over_the_clean_face's_outermost_heavy_atom_ang": -0.1, "binding_energy_eV": {"r²SCAN": 454.61, "RPBE": 454.61, "PBEsol": 454.6}, "shifts": [{"from": "the substrate's own line", "eV": {"r²SCAN": -0.12, "RPBE": -0.14, "PBEsol": -0.16}, "initial-state_part_in_r²SCAN_eV": -0.14, "final-state_part_in_r²SCAN_eV": 0.02}], "in_r²SCAN": {"bader_charge_without_and_with_the_hole_e": [1.74, 1.36], "correction_for_the_hole's_images_already_included_eV": 0.0}}], "agreement_of_the_functionals": {"shifts_whose_sign_they_agree_on": 4, "shifts_whose_sign_they_disagree_on": 0, "other_shifts_within_0.1_eV_of_zero_in_one_or_more": 1, "their_mean_span": "0.10 eV, or 5% of the shifts' mean size"}, "clean_face's_top_atoms'_binding_energies_in_r²SCAN_eV": ["N bonded to 5 Ti, 0.0 Å deep: 396.83", "Ti bonded to 5 N, 0.2 Å deep: 454.80", "N bonded to 6 Ti, 2.2 Å deep: 397.44", "Ti bonded to 6 N, 2.2 Å deep: 454.55"], "structure": {"about": "In Å, with z along the outward normal. The atoms with lines are numbered, and the rest of the species and the slab's nearest atoms follow.", "cell_ang": [[10.77, 0.0, 0.0], [0.0, 10.77, 0.0], [0.0, 0.0, 20.0]], "atoms": ["Si1 0.00 0.00 0.00", "Cl2 1.52 1.30 0.84", "Ti3 -2.31 0.26 -1.88", "N4 -0.14 0.69 -1.66", "Ti5 0.31 -1.57 -1.89", "Cl -1.90 0.62 0.84", "N 0.71 -3.52 -1.79", "N -4.29 -0.17 -1.78", "N -2.20 0.25 -3.92", "N 0.28 -1.41 -3.94", "N -2.63 2.34 -1.83", "N -1.80 -1.85 -1.81", "N 2.38 -1.01 -1.81", "Ti -0.55 2.82 -1.94", "Ti -0.13 0.65 -3.89", "Ti 2.04 1.11 -1.88", "Ti 0.70 -3.48 -3.96", "Ti -4.25 -0.17 -3.94", "Ti 2.80 -3.08 -1.94", "Ti -1.39 -3.93 -1.94", "Ti -1.77 -1.81 -3.93", "Ti -2.60 2.30 -3.95", "Ti -4.71 1.91 -1.95", "Ti 2.33 -0.99 -3.93", "Ti -3.85 -2.25 -1.94", "N 1.53 3.16 -1.83", "N -0.54 2.72 -3.93", "N 1.94 1.07 -3.92", "N -1.37 -3.90 -3.93", "N 2.77 -3.07 -3.93"]}, "run_times": ["the ground state of a slab in VASP, in PBEsol and then RPBE and then r²SCAN (107 atoms): 3,194 s on 16 vCPUs (AMD EPYC).", "a core hole of a slab in VASP, in PBEsol and then RPBE and then r²SCAN, 5 runs (107 atoms): 1,950 to 5,996 s each on 16 vCPUs (AMD EPYC, Intel Xeon)."]}